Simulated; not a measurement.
{"formula": "CsCaMnBr5", "space_group": "C2/c", "property": "relaxed structure and formation energy", "method": {"name": "r²SCAN+U+rVV10 (U = 1.7 eV on Mn)", "program": "dft", "known_error": "On oxides and halides with a U in our tests, it missed measured formation enthalpies by 0.03 eV per atom and volumes by 2% on average. Its competing phases and elements may have used any of our builds. Put on one zero, their energies agreed within 0.13 meV per atom in nine of ten, but about one magnetic run in fifty ended in another state."}, "notes": ["A learned potential took the relaxation's first steps, and DFT finished it. No distortion of lower symmetry was looked for, except any that an order of spins or orbitals brings, so the crystal may be unstable against one.", "The hull is built from a list of measured and predicted phases of these elements, in the same method. Most of those were relaxed by a learned potential and then loosely by DFT, which in a few left the potential's cell as it was.", "The energies of the metals with a U, and of O₂, F₂ and Cl₂, each have a shift that is fitted to measured formation enthalpies.", "A label such as Br1 counts that element's sites, in the structure's order.", "The formation energy is relative to bcc Cs, fcc Ca, Mn's fitted energy and solid Br₂.", "Our list of phases has no other structure of this formula, so none was compared.", "In our tests on five chlorides and bromides, the gap in r²SCAN with a U was up to 1.5 eV too narrow.", "r²SCAN+U+rVV10 can choose the wrong magnetic order, or give one to a crystal that really has none."], "caution": "Some of these results are doubtful; see the notes after them.", "values": {"formation_energy_eV_per_atom": -1.822, "energy_above_hull_meV_per_atom": 67, "band_gap_eV": 4.61, "gap_is_direct": true, "least_direct_gap_eV": 4.61, "density_g_per_cm3": 3.56, "volume_Å3_per_atom": 36.54, "magnetic_order": "antiferromagnetic", "kind_of_order_is_decided_in_this_method": false, "net_moment_μB_per_formula_unit": 0.0, "dimensions_of_bonding": 3, "is_polar": false, "nearest_neighbours_Å": {"Mn–Br": 2.51, "Ca–Br": 2.76, "Cs–Br": 3.49}, "neighbours": {"Cs": "9 Br at 3.49 to 4.28 Å", "Ca": "6 Br (2 at 2.76, 2 at 2.93 and 2 at 2.97 Å) [CaBr₆ octahedron, angles 84 to 96°]", "Mn": "4 Br (2 at 2.51 and 2 at 2.54 Å) [MnBr₄ tetrahedron, angles 100 to 115°]", "Br1": "2 Ca at 2.76 Å (137° apart) and 1 Cs at 3.49 Å", "Br2": "1 Mn at 2.51 Å, 1 Ca at 2.93 Å and 2 Cs at 3.51 and 3.89 Å", "Br3": "1 Mn at 2.54 Å, 1 Ca at 2.97 Å and 2 Cs at 3.61 and 4.28 Å"}, "lowest_mixture_of_other_formulas": [{"formula": "CsMnBr3", "space_group": "P6_3/mmc", "share_of_atoms": 0.625, "formation_energy_eV_per_atom": -1.643, "structure_is_from": "the Materials Project"}, {"formula": "CaBr2", "space_group": "R-3m", "share_of_atoms": 0.375, "formation_energy_eV_per_atom": -2.298, "structure_is_from": "Alexandria"}], "energy_above_that_mixture_meV_per_atom": 67}, "structure": {"cell": {"a": 9.525, "b": 12.896, "c": 10.268, "beta": 112.02}, "sites": [["Cs", "4e", 0, 0.3497, 0.25], ["Ca", "4a", 0, 0, 0], ["Mn", "4e", 0, 0.6866, 0.25], ["Br", "4e", 0, 0.0792, 0.25], ["Br", "8f", 0.1116, 0.2068, 0.6079], ["Br", "8f", 0.188, 0.4231, 0.9422]], "relaxed_in": "r²SCAN+U+rVV10 (U = 1.7 eV on Mn)", "before_relaxation": {"source": "a calculated one from the Alexandria database", "space_group": "C2/c", "cell": {"a": 9.839, "b": 13.143, "c": 10.6, "beta": 113.35}, "sites": [["Cs", "4e", 0, 0.3422, 0.25], ["Ca", "4a", 0, 0, 0], ["Mn", "4e", 0, 0.6872, 0.25], ["Br", "4e", 0, 0.0721, 0.25], ["Br", "8f", 0.1025, 0.2071, 0.61], ["Br", "8f", 0.1876, 0.426, 0.9259]]}}, "notes_on_the_results": {"notes": ["The lowest orders that were compared lie within 1 meV per magnetic atom of each other, so in this method the crystal would order only below about 10 K, if at all, unless other pairs of spins couple more strongly.", "Through its 6 Br, Ca shares corners with 2 Ca (Ca–Br–Ca 137°) and 4 Mn. Through its 4 Br, Mn shares corners with 4 Ca. That count leaves out Cs.", "The CaBr₂ in the mixture lies 7 meV per atom below a measured form, which is in space group Pnnm (COD 4031227).", "The magnetic order is undecided, since the lowest states are too close to rank with confidence.", "The gap depends on the order: in r²SCAN+U+rVV10 and on the same k-points, another state, with a net moment of 5.0 μB per formula unit, has a gap that is 0.31 eV narrower.", "Occupations of the d shells' natural orbitals, out of 1 for each spin, with U = 1.7 eV on Mn: Mn, majority 1.00 × 5 and minority 0.08, 0.07, 0.06, 0.03 × 2.", "The band gap is direct, at Γ."]}, "run_times": {"relaxation_and_ground_state": ["The learned potential PET-OMat, first guess at the structure, which DFT may not use (16 atoms): 9 s on 4 vCPUs (Intel Xeon).", "r²SCAN+U+rVV10 single point, 13 runs (spin-polarised): from 7 s (16 atoms, 18 k-points, light settings) to 35 s (32 atoms, 12 k-points, light settings) on 16 vCPUs (Intel Xeon), summing to 3.8 min.", "r²SCAN+U+rVV10 single point (16 atoms, 16 k-points, spin-polarised, light settings): 26 s on 4 vCPUs (Intel Xeon).", "r²SCAN+U+rVV10 relaxation, 3 runs (16 atoms, spin-polarised): from 21 s (18 k-points, 6 steps) to 32 s (84 k-points, 2 steps) on 16 vCPUs (Intel Xeon), summing to 75 s.", "r²SCAN+U+rVV10 single point with band energies, 3 runs (16 atoms, 84 k-points, spin-polarised): from 51 s (bands at 17 k-points) to 54 s (bands at 5 k-points) on 16 vCPUs (Intel Xeon), summing to 2.6 min.", "Together these used 2.1 vCPU-hours."]}}